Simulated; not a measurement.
{"formula": "Ru3AlGe2", "space_group": "P4/mmm", "property": "Mössbauer parameters", "of": {"nucleus": "99Ru"}, "method": {"name": "r²SCAN", "program": "dft", "known_error": "In our tests its isomer shifts missed 11 measured ones by 0.06 mm/s on average, of a range of 1.9."}, "notes": ["The parameters are for atoms at rest. Velocities are for the γ ray of 89.4 keV. The coupling is eQVzz, for the excited level's tabulated quadrupole moment Q of +231 mb (Stone, IAEA, INDC(NDS)-0833, 2021). A site's number counts its element's sites in the structure's order.", "The isomer shift is against Ru metal, from the density at the nucleus by a straight line that is fitted to the measured shifts of 11 sites. Four of those are complex ions, which we calculated in salts of our own choice. We haven't compared this nucleus's calculated couplings with measured ones."], "caution": "Some of these results are doubtful; see the notes after them.", "structure": {"cell": {"a": 2.998, "c": 8.975}, "sites": [["Ru", "1a", 0, 0, 0], ["Ru", "2g", 0, 0, 0.3294], ["Al", "1d", 0.5, 0.5, 0.5], ["Ge", "2h", 0.5, 0.5, 0.1722]], "relaxed_in": "r²SCAN", "starting_structure": "a calculated one from the Alexandria database"}, "values": {"sites": {"Ru1": {"isomer_shift_mm_per_s": -0.65, "quadrupole_coupling_mm_per_s": -0.13, "Vzz_1e21_V_per_m2": -1.68, "asymmetry": 0, "Vzz_axis": "along c"}, "Ru2": {"isomer_shift_mm_per_s": -0.53, "quadrupole_coupling_mm_per_s": 0.01}}, "mean_isomer_shift_mm_per_s": -0.57}, "ground_state": {"method": "r²SCAN", "program": "dft", "energy_above_hull_meV_per_atom": 11, "magnetic_order": "none"}, "notes_on_the_results": {"notes": ["At Ru1, a coarser mesh of k-points changes the quadrupole coupling by 0.01 mm/s.", "At Ru2, a coarser mesh of k-points changes the quadrupole coupling by 0.01 mm/s.", "So its gradient, in 10²¹ V/m², isn't given as a value: Vzz = +0.115 along c and η = 0.", "By Löwdin's projections, Ru1's d orbitals hold 7.54 electrons, and dxy + dx²−y² − (dxz + dyz)/2 − dz² is 0.00, with z along the axis of Vzz; Ru2's d orbitals hold 7.61 electrons, and dxy + dx²−y² − (dxz + dyz)/2 − dz² is −0.02, with z along the axis of Vzz. These counts move charge from anions to cations, so they compare only between sites with like neighbours, and to about 0.03 electron. A positive imbalance makes Vzz more positive, but uneven p orbitals, which aren't counted, often outweigh it."]}, "run_times": {"this_property": ["r²SCAN single point with electric field gradients (6 atoms, 4,704 k-points): 10 s on 16 vCPUs (AMD EPYC).", "r²SCAN single point with electric field gradients (6 atoms, 2,250 k-points): 17 s on 4 vCPUs (AMD EPYC).", "r²SCAN single point (6 atoms, 1,152 k-points): 13 s on 4 vCPUs (AMD EPYC).", "Together these used 4.7 vCPU-minutes."]}}